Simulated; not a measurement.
{"fragment": "SiCl2I2", "formula": "SiCl2I2", "face": "ZrSi₂(021)", "about": "Part of a network of reactions for the thermal atomic layer deposition of ZrSi2 on itself. The slab was cut from the crystal at rev-vdW-DF2's lattice (a = 3.698, b = 14.789, c = 3.674 Å), and is 8.9 Å thick, with its lowest 56% of atoms held and Si outermost. In rev-vdW-DF2 it had the lowest surface energy, by only 2.8%, of 36 endings of 9 low-index faces that aren't polar, each in its smallest cell, at chemical potentials midway between those of the film's equilibria with its two neighbouring solids. In rev-vdW-DF2's tests of this slab with Cl, CO and an adatom, a finer k-mesh than the energies' moved an energy of adsorption by up to 0.02 eV (1.3%), a wider cell (where the site was the same) by 0.03 eV (2.3%), and more held layers by 0.10 eV (7.1%), where the percentages are of those energies' mean size. By rev-vdW-DF2's static energies this ending would take up more Si even at the film's Si-poor limit, so a lone fragment here binds to a face that would probably be partly covered.", "method": "Plane-wave PAW DFT. rev-vdW-DF2 made the structures and vibrations, from starts that learned potentials proposed, and r²SCAN+rVV10, optB88-vdW and RPBE are single points on those structures. optB88-vdW is close kin to rev-vdW-DF2, so their agreement shows little, and RPBE has no dispersion, so it binds large fragments too weakly. A star marks what is adsorbed. Each fragment is alone in its cell on a clean face, where a film that grows is crowded and rough. Energies are electronic, with no zero-point energy unless they say so. The slab is Zr18Si36, with its lowest 30 atoms held, in a cell of 0.92 nm² by 27.5 Å, with a dipole correction. Its k-mesh is 2×2 shifted for structures and 3×3 for energies, which are extrapolated from a Gaussian smearing of 0.2 eV. Each energy had a search for lower electronic states. rev-vdW-DF2's also tested for a magnet, and the other methods have spin only where it found one. Free molecules and solids were relaxed in rev-vdW-DF2 too, in cells and meshes of their own, and each method has one cutoff for them and the slab. Atoms count as bonded within 1.22 times the sum of their covalent radii plus 0.1 Å, and hollows of different stacking aren't told apart. Wavenumbers are with the slab held still, so by the reduced mass the stretch of a bond to one of its atoms is too low, by up to about half where that atom is much the lighter.", "search": "The learned potential PET-MAD relaxed 112 starts, which were made by bringing the free molecule down onto the face, so a form that lies behind a barrier isn't among them. It then tried 96 changes to the lowest. Another learned potential relaxed 144 more starts. DFT relaxed 5 of the proposed structures.", "known_errors": ["Against 9 binding energies of H, O and small molecules on Ru, Rh and Ir, derived from measurements, the mean absolute error was 0.33 eV (29% of the mean size) in rev-vdW-DF2, 0.49 (43%) in r²SCAN+rVV10, 0.33 (29%) in optB88-vdW and 0.29 (25%) in RPBE. In rev-vdW-DF2, all of them were too strong. RPBE's error is mostly that of NH₃ and two alkanes, which it binds too weakly or not at all. In rev-vdW-DF2, 7 differences between them of over 0.2 eV (0.61 on average) were 25% off, and 100% had the right sign. So rev-vdW-DF2 missed our pass mark (0.2 eV and 25%, with differences under 50% off and 85% right in sign). Trends between faces are barely tested. No measured case had a halogen, a precursor or a large ligand, or was on Mo or a compound.", "A random 75 early fragments were searched again, about three times as hard and from another seed. In rev-vdW-DF2 that found a state over 0.1 eV lower (3% of a mean formation energy) in 6 of them, by at most 0.8 eV. The larger ones among them had had about 50 to 65 starts on PET-MAD, where later ones have 112."], "adsorption_energy_eV": {"reaction": "SiCl2I2(g) → SiCl2I2*", "rev-vdW-DF2": -0.77, "r²SCAN+rVV10": -0.62, "optB88-vdW": -0.79, "RPBE": 0.49, "range": "1.28 eV, 192% of their mean size (0.17 eV without RPBE)", "signs": "differ, but only by RPBE's"}, "formation_energy_eV": {"reaction": "2 HCl(g) + SiH4(g) + 2 HI(g) → SiCl2I2* + 4 H2(g)", "rev-vdW-DF2": -3.64, "r²SCAN+rVV10": -3.61, "optB88-vdW": -3.74, "RPBE": -2.01, "range": "1.73 eV, 53% of their mean size (0.13 eV without RPBE)", "signs": "agree"}, "desorption": {"about": "Whole, by detailed balance with an ideal gas, assuming that every collision sticks with no barrier, on 15 sites a nm². It may react sooner. The adsorbate's atoms vibrate harmonically on a rigid slab, with imaginary modes and those under 50 cm⁻¹ raised to that, which understates the entropy of what is loosely bound.", "°C": [200, 300, 400], "rev-vdW-DF2_zero_point_change_on_adsorbing_eV": -0.01, "free_energy_of_adsorption_at_10_Pa_eV": {"rev-vdW-DF2": [0.48, 0.72, 0.97], "r²SCAN+rVV10": [0.63, 0.87, 1.12], "optB88-vdW": [0.46, 0.71, 0.95]}, "log10_rate_constant_per_s": {"rev-vdW-DF2": [8.7, 9.9, 10.8], "r²SCAN+rVV10": [10.3, 11.3, 11.9], "optB88-vdW": [8.5, 9.8, 10.7], "range": [1.8, 1.5, 1.2]}, "unbound_at_this_structure_or_too_weakly_bound_for_a_rate_in": ["RPBE"]}, "in_rev-vdW-DF2": {"bonded": "I to 1 Si and 1 Zr (×2)", "bonds_to_the_slab_Å": {"I4–Si(s)": [3.01], "I4–Zr(s)": [3.15], "I5–Si(s)": [3.01], "I5–Zr(s)": [3.15]}, "own_bonds_Å": {"Cl1–Si2": 2.08, "Si2–Cl3": 2.08, "Si2–I4": 2.64, "Si2–I5": 2.64}, "bader_charge_e": -0.31, "bader_charges_e": {"Cl1": -0.71, "Si2": 1.67, "Cl3": -0.72, "I4": -0.28, "I5": -0.28}, "work_function_eV": {"clean": 4.95, "with_it": 4.87}, "d_band_centre_of_the_bonded_atoms_when_clean_eV": 1.29, "largest_move_of_a_slab_atom_Å": 0.12, "wavenumbers_cm-1": "18 36 40 43 46 50 66 79 89 94 105 193 297 479 509", "poses_and_their_eV_above_it_on_the_structures_mesh": [["I to 1 Si and 1 Zr (×2)", 0.0], ["I to 1 Si and 1 Zr", 0.01], ["I to 1 Zr (×2)", 0.06]], "structure_Å": "Cl1 0.00 0.00 3.52; Si2 -1.68 1.13 3.02; Cl3 -2.51 1.69 4.84; I4 -1.29 3.44 1.80; I5 -3.67 -0.10 1.80; Zr(s) -0.66 2.68 -1.20; Si(s) -1.28 5.45 -0.44; Zr(s) -2.73 -0.40 -1.20; Si(s) -5.53 -0.87 -0.45"}, "run_times": ["a search for a fragment's poses with the learned potential PET-MAD (59 atoms): 295 s on 16 vCPUs (AMD EPYC).", "relaxations with a learned potential, and not DFT (59 atoms): 18 s on one shared H100.", "rev-vdW-DF2 relaxation of a slab, 6 runs (54 to 59 atoms): 18 to 128 s each on 16 vCPUs (AMD EPYC, Intel Xeon).", "rev-vdW-DF2 single point on a slab, with a search for lower electronic states, 4 runs (54 to 59 atoms): 10 to 330 s each on 16 vCPUs (AMD EPYC, Intel Xeon).", "r²SCAN+rVV10 single point on a slab, with a search for lower electronic states, 2 runs (54 to 59 atoms): 58 to 227 s each on 16 vCPUs (AMD EPYC, Intel Xeon).", "optB88-vdW single point on a slab, with a search for lower electronic states, 2 runs (54 to 59 atoms): 20 to 75 s each on 16 vCPUs (AMD EPYC, Intel Xeon).", "RPBE single point on a slab, with a search for lower electronic states, 2 runs (54 to 59 atoms): 28 to 42 s each on 16 vCPUs (Intel Xeon).", "rev-vdW-DF2 force constants of an adsorbate by finite differences in the DFT code (59 atoms): 217 s on 16 vCPUs (AMD EPYC)."]}